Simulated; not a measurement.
{"formula": "GeTe2F12", "space_group": "Pnnm", "property": "spin–orbit splittings at the band edges", "method": {"name": "r²SCAN with spin–orbit coupling", "program": "dft", "known_error": "In our tests on 11 semiconductors with no atom heavier than tellurium, r²SCAN's split-off energies were typically 5% under the measured ones (in Carrier and Wei, arXiv:cond-mat/0403409), while its gaps are usually too narrow, and its spin splittings have had only one test against measurement (Sakano et al., arXiv:1205.3005)."}, "notes": ["The bands, and so the gap, were made self-consistent with spin–orbit coupling, with no atom moved.", "The crystal has an inversion, which with time reversal keeps every level twofold, so no band's spins are split.", "Coordinates of k are in the reciprocal axes of the conventional cell.", "The remaining notes are on the crystal's structure and ground state.", "The gap of a halide in r²SCAN is typically 25 to 35% too narrow, by our tests."], "values": {"r²SCAN_gap_without_the_coupling_eV": 5.7, "r²SCAN_gap_with_the_coupling_eV": 5.63, "valence_top_at": "near k = (0, 0, 0.17)", "conduction_bottom_at": "near k = (0, 0, 0.29)", "valence_spin_splitting_meV": 0, "valence_spin_splitting_coefficient_α_eV_Å": 0, "conduction_spin_splitting_meV": 0, "conduction_spin_splitting_coefficient_α_eV_Å": 0}, "structure": {"cell": {"a": 7.09, "b": 10.832, "c": 6.369}, "sites": [["Ge", "2a", 0, 0, 0], ["Te", "4g", 0.3848, 0.2944, 0], ["F", "4g", 0.1621, 0.1274, 0], ["F", "4g", 0.3828, 0.6254, 0], ["F", "8h", 0.0176, 0.69, 0.2946], ["F", "8h", 0.1395, 0.924, 0.1989]], "relaxed_in": "r²SCAN", "starting_structure": "a guess, made by putting other elements into another crystal's structure, and relaxing or resizing it with learned potentials"}, "ground_state": {"method": "r²SCAN", "program": "dft", "energy_above_hull_meV_per_atom": 0, "magnetic_order": "none"}, "notes_on_the_results": {"notes": ["Without the coupling, neither edge is a threefold level that lies clear of the other bands, so no split-off energy is given."]}, "run_times": {"this_property": ["r²SCAN+SOC single point with band energies (30 atoms, 24 k-points, with a search for the band edges over many further k-points): 29 s on 16 vCPUs (AMD EPYC)."]}}